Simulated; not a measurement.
{"conductor": "Ru (hcp)", "grain_boundary": "asymmetric 70° boundary (10 -6 -4 1)/(8 -6 -2 -9)", "guest": "C", "series": ["One C atom in each repeat of the asymmetric 70° boundary (10 -6 -4 1)/(8 -6 -2 -9) of Ru (hcp)"], "method_of_the_energies": "Plane-wave PAW DFT in our DFT code, at 0 K, without vibrations or spin–orbit coupling. The periodic cell has 238 atoms, and two boundaries about 16 Å apart, which an inversion makes alike. r²SCAN relaxed its atoms (to 0.015 eV/Å, on a coarser mesh, and without the program's test for saddles) and its third vector. The energies are single points on a mesh of 20 k-points in the whole zone, in a single layer along the normal, with a Gaussian smearing of 0.15 eV extrapolated to none, and with the search for lower electronic states on. Those in PBEsol and RPBE are on r²SCAN's structures, scaled evenly to each method's own bulk volume. The plane waves fade out smoothly around 540 eV in r²SCAN, 510 eV in PBEsol and 510 eV in RPBE. The segregation energy is the cost of moving the guest to the boundary from the perfect crystal, so a negative one favours the boundary. In the perfect crystal the guest has the lowest of 3 forms that r²SCAN relaxed, in holes that a learned potential proposed or in an atom's place. That cell is fixed, and has 144 sites and 66 k-points. Any of the host's atoms that are gained or lost count at the bulk's energy. The clean boundary has the same cutoffs and k-points.", "method_of_the_resistance": "Landauer transmission at zero bias between two semi-infinite perfect crystals, from plane-wave PAW DFT in our DFT code, in r²SCAN, PBEsol and LAK (the meta-GGA of Lebeda, Aschebrock and Kümmel), all on one structure. The junction's potential comes from a slab of 344 atoms, with about 15 Å or more of each crystal, k-points that span 38 Å or more, a Gaussian smearing of 0.1 eV and no search for lower electronic states. Each crystal's potential comes from a bulk run of its own. The plane waves fade out smoothly around 540 eV in r²SCAN, 510 eV in PBEsol and 570 eV in LAK. The conductance per area, G, is averaged over the electrons' energies at 300 K, with the atoms at rest, and is summed over 52 inequivalent k-points in r²SCAN, on a fixed mesh of 10×10. With G₁ and G₂ the perfect crystals' ballistic conductances, the specific resistance is 1/G − (1/G₁ + 1/G₂)/2, a formula that takes the arriving electrons' directions to be randomised. 1 fΩ m² is 10⁻¹⁵ Ω m². The junction is one boundary of the periodic cell, cut midway to the next on each side, and not relaxed again. The program's second, refined self-consistent run was left out.", "structure_found_by": "The clean boundary is the lowest that r²SCAN relaxed after a search on learned potentials. The learned potential PET-MAD relaxed one C atom in each of 152 of the boundary's holes, which gave 94 unlike sites that lie within 4 Å of its plane and beside a disturbed atom. This series takes that potential's three lowest, and others spread evenly over its ranks. This one was number 89 from the lowest, and r²SCAN relaxed it, with no annealing. The guests repeat with the cell.", "tests": "For three lone O and C atoms at such boundaries in Ru and Cu, finer meshes at the boundary changed the segregation energy by at most 0.025 eV (2.5%). A finer sum over k-points, with 15 Å of each crystal in place of 11, changed the added resistance by at most 3% of itself. Thicker grains weren't tested with a guest. Without one, grains about 1.7 times as thick changed the resistance by 7% in MoSi2, by 4% in Cu and by under 2% in seven other conductors. On 15 ordered grain boundaries in 11 conductors, 25 Å of each crystal in the slab changed the resistance by at most 0.5%. As a second code, SIESTA with TBtrans repeated 21 of our smaller general boundaries and faults in PBEsol, on the same structures and by the same formula. Of those, 9 had guests, and all were drawn at random. Our DFT code's whole resistance differed from SIESTA's by a median 0.9%, and by at most 19%.", "lab_check": "We found no usable measurement of what a known amount of an impurity adds to a boundary's resistance. On elemental metals' clean boundaries this method missed its lab check, as in earlier studies, since real polycrystals resisted up to several times as much. These energies haven't been compared with measurements.", "geometry": {"chosen": "At random, from the boundaries with unlike planes on the two sides that fit a small periodic cell, are turned by over 15° and lie over 10° from a symmetric one. It stands for a general boundary, but isn't a draw from a real film's.", "lower grain": {"plane": "(10 -6 -4 1)", "along_x": "[0 -1 1 -2]"}, "upper grain": {"plane": "(8 -6 -2 -9)", "along_x": "[-2 -5 7 0]"}, "disorientation_deg": 70, "that_smallest_equivalent_rotation's_axis_from_the_boundary's_normal_deg": 36, "largest_strain_of_either_grain_in_the_plane_percent": 0.14, "r²SCAN_lattice_constants_A": [2.704, 2.704, 4.262]}, "guests_per_nm2": 0.99, "segregation_energy_eV": {"r²SCAN": 0.43, "PBEsol": 0.59, "RPBE": 0.48}, "resistance": {"r²SCAN": {"specific_resistance_fOhm_m2": 0.844, "conductance_per_fOhm_m2": 0.6765, "perfect_crystal's_ballistic_conductance_per_fOhm_m2": {"lower grain": 1.48, "upper grain": 1.69}, "percent_of_channels_reflected": {"lower grain": 54.4, "upper grain": 59.9}, "percent_that_must_reflect_for_want_of_a_channel_at_the_same_wavevector_of_this_cell": {"lower grain": 0.0, "upper grain": 12.0}, "change_in_the_resistance_on_every_other_k_point_percent": -0.3}, "PBEsol": {"specific_resistance_fOhm_m2": 0.848, "conductance_per_fOhm_m2": 0.6737, "perfect_crystal's_ballistic_conductance_per_fOhm_m2": {"lower grain": 1.48, "upper grain": 1.68}, "percent_of_channels_reflected": {"lower grain": 54.3, "upper grain": 59.9}, "percent_that_must_reflect_for_want_of_a_channel_at_the_same_wavevector_of_this_cell": {"lower grain": 0.0, "upper grain": 13.0}, "change_in_the_resistance_on_every_other_k_point_percent": -0.5}, "LAK": {"specific_resistance_fOhm_m2": 0.85, "conductance_per_fOhm_m2": 0.6742, "perfect_crystal's_ballistic_conductance_per_fOhm_m2": {"lower grain": 1.48, "upper grain": 1.69}, "percent_of_channels_reflected": {"lower grain": 54.6, "upper grain": 60.0}, "percent_that_must_reflect_for_want_of_a_channel_at_the_same_wavevector_of_this_cell": {"lower grain": 0.0, "upper grain": 12.0}, "change_in_the_resistance_on_every_other_k_point_percent": -0.4}}, "its_range_across_methods_as_percent_of_their_mean": 0.7, "resistivity_that_one_such_boundary_across_a_line_every_10_nm_would_add_uOhm_cm": {"r²SCAN": 8.44, "PBEsol": 8.48, "LAK": 8.5}, "the_clean_boundary": {"r²SCAN_energy_J_m2": 2.21, "specific_resistance_fOhm_m2": {"r²SCAN": 0.76, "PBEsol": 0.763, "LAK": 0.765}}, "added_resistance": {"fOhm_m2": {"r²SCAN": 0.085, "PBEsol": 0.085, "LAK": 0.085}, "as_percent_of_the_clean": {"r²SCAN": 11.2, "PBEsol": 11.2, "LAK": 11.1}, "agreement": "Every method has the resistance rise.", "fOhm_m2_on_every_other_k_point": {"r²SCAN": 0.079, "PBEsol": 0.08, "LAK": 0.079}}, "the_boundary": {"about": "In r²SCAN, against the perfect crystal with as many atoms. An atom is disturbed if its dozen or so nearest neighbours lie, as a root mean square, over 0.26 Å from their places on either side. Those counts, the distances and the holes are of the host's atoms alone. A guest's neighbours reach to 1.25 times its shortest bond to another element, allowing for the atoms' sizes.", "guests": [{"height_over_the_boundary's_plane_A": -2.7, "neighbours_A": [["Ru", 1.88], ["Ru", 1.91], ["Ru", 1.97], ["Ru", 2.08], ["Ru", 2.23]], "Voronoi_volume_A3": 9.7, "Bader_charge_e": -0.75}], "the_guest_in_the_bulk": {"sort": "an added atom", "neighbours_A": [["Ru", 2.0], ["Ru", 2.0], ["Ru", 2.0], ["Ru", 2.0], ["Ru", 2.0], ["Ru", 2.0]], "Voronoi_volume_A3": 8.0, "Bader_charge_e": -0.9}, "farthest_that_a_host_atom_moved_A": 0.72, "with_the_guests": {"repeat's_area_A2": 100.7, "excess_volume_A3_per_A2": 0.38, "disturbed_atoms_per_nm2": 41.7, "thickness_of_their_layer_A": 7.6, "change_in_pairs_within_3.24_A_per_nm2": {"Ru–Ru": -19.9}, "shortest_distances_A": {"Ru–Ru": {"here": 2.43, "in_the_bulk": 2.64}}, "roomiest_hole's_distance_to_its_atoms_A": {"here": 2.16, "in_the_bulk": 1.89}}, "clean": {"repeat's_area_A2": 100.7, "excess_volume_A3_per_A2": 0.29, "disturbed_atoms_per_nm2": 38.7, "thickness_of_their_layer_A": 6.9, "change_in_pairs_within_3.24_A_per_nm2": {"Ru–Ru": -16.9}, "shortest_distances_A": {"Ru–Ru": {"here": 2.39, "in_the_bulk": 2.64}}, "roomiest_hole's_distance_to_its_atoms_A": {"here": 2.11, "in_the_bulk": 1.89}}}, "structure": {"repeat_in_the_plane_A": [[9.7382, 0.0, 0.0], [4.1066, 10.3436, 0.0]], "lower_crystal": {"fills_the_heights_below_A": -0.134, "vectors_A": [[-9.7382, 0.0, 0.0], [-4.1066, -10.3436, 0.0], [-3.7427, -2.0334, 0.2681]], "atoms_A": [["Ru", 5.054, 1.687, -1.586], ["Ru", 3.558, 0.169, -0.022]]}, "atoms_between_A": [["Ru", 3.562, 0.169, -0.025], ["Ru", 10.283, 10.174, 0.025], ["Ru", 3.911, 8.477, 0.286], ["Ru", 6.556, 8.136, 0.374], ["Ru", 9.916, 6.449, 0.563], ["Ru", 2.789, 6.111, 0.58], ["Ru", 6.167, 4.42, 0.767], ["Ru", 8.808, 4.069, 0.793], ["Ru", 2.45, 2.384, 1.022], ["Ru", 5.053, 2.037, 1.065], ["Ru", 8.427, 0.332, 1.319], ["Ru", 1.319, 0.011, 1.356], ["Ru", 8.801, 8.661, 1.616], ["Ru", 11.409, 8.319, 1.689], ["Ru", 5.019, 6.63, 1.859], ["Ru", 7.664, 6.284, 1.929], ["Ru", 11.033, 4.575, 2.122], ["Ru", 3.919, 4.263, 2.133], ["Ru", 7.361, 2.496, 2.26], ["Ru", 9.967, 2.184, 2.428], ["Ru", 3.568, 0.505, 2.663], ["Ru", 6.181, 0.182, 2.705], ["Ru", 3.905, 8.869, 2.933], ["Ru", 6.499, 8.496, 2.999], ["Ru", 9.935, 6.76, 3.253], ["Ru", 2.801, 6.483, 3.293], ["Ru", 6.104, 4.893, 3.513], ["Ru", 8.788, 4.389, 3.56], ["Ru", 2.481, 2.699, 3.72], ["Ru", 5.065, 2.38, 3.763], ["Ru", 8.402, 0.714, 3.967], ["C", 6.964, 3.188, 3.994], ["Ru", 1.355, 0.349, 4.002], ["Ru", 8.858, 9.021, 4.203], ["Ru", 11.452, 8.713, 4.43], ["Ru", 7.583, 6.698, 4.532], ["Ru", 4.985, 7.087, 4.712], ["Ru", 11.046, 4.859, 4.761], ["Ru", 3.924, 4.598, 4.802], ["Ru", 10.107, 2.432, 5.059], ["Ru", 3.611, 0.826, 5.376], ["Ru", 6.18, 0.488, 5.493], ["Ru", 7.632, 3.0, 5.739], ["Ru", 7.015, 8.685, 6.065], ["Ru", 12.124, 6.795, 6.073], ["Ru", 8.928, 5.248, 6.079], ["Ru", 9.577, 7.719, 6.168], ["Ru", 6.215, 5.253, 6.296], ["Ru", 5.055, 2.819, 6.301], ["Ru", 8.66, 0.18, 6.438], ["Ru", 2.41, 2.808, 6.626], ["Ru", 1.389, 0.27, 6.631], ["Ru", 4.416, 8.351, 6.771], ["Ru", 3.698, 4.982, 7.215], ["Ru", 9.548, 2.403, 7.442], ["Ru", 11.392, 8.821, 7.499], ["Ru", 10.863, 4.871, 7.502], ["Ru", 6.927, 1.75, 7.829], ["Ru", 7.738, 6.84, 7.935], ["Ru", 7.975, 4.246, 8.136], ["Ru", 8.9, 9.222, 8.166], ["Ru", 4.254, 1.485, 8.212], ["Ru", 5.186, 6.506, 8.549], ["Ru", 5.505, 3.832, 8.658], ["Ru", 6.205, 8.91, 8.671], ["Ru", 1.717, 1.247, 8.87], ["Ru", 12.2, 6.24, 9.08], ["Ru", 2.831, 3.548, 9.142], ["Ru", 8.856, 0.806, 9.322], ["Ru", 3.624, 8.534, 9.362], ["Ru", 9.574, 5.795, 9.6], ["Ru", 9.993, 3.199, 9.75], ["Ru", 6.197, 0.401, 9.862], ["Ru", 10.707, 8.207, 9.91], ["Ru", 6.96, 5.431, 10.164], ["Ru", 7.347, 2.749, 10.239], ["Ru", 8.084, 7.829, 10.37], ["Ru", 3.579, 0.063, 10.398], ["Ru", 4.35, 5.089, 10.659], ["Ru", 4.715, 2.416, 10.733], ["Ru", 5.094, 10.051, 10.911], ["Ru", 5.477, 7.463, 10.978], ["Ru", 11.489, 4.733, 11.227], ["Ru", 2.114, 2.081, 11.319], ["Ru", 12.194, 9.68, 11.472], ["Ru", 2.854, 7.094, 11.522], ["Ru", 8.846, 4.349, 11.763], ["Ru", 9.226, 1.701, 11.806], ["Ru", 9.566, 9.313, 12.01], ["Ru", 9.963, 6.714, 12.047], ["Ru", 6.222, 3.962, 12.293], ["Ru", 6.589, 1.33, 12.34], ["Ru", 6.968, 8.95, 12.539], ["Ru", 7.345, 6.348, 12.592], ["Ru", 3.61, 3.599, 12.83], ["Ru", 3.979, 0.968, 12.876], ["Ru", 4.344, 8.592, 13.091], ["Ru", 4.726, 5.98, 13.122], ["Ru", 10.712, 3.231, 13.365], ["Ru", 1.353, 0.608, 13.408], ["Ru", 11.457, 8.22, 13.626], ["Ru", 11.838, 5.606, 13.67], ["Ru", 8.091, 2.852, 13.891], ["Ru", 8.472, 0.231, 13.94], ["Ru", 8.838, 7.848, 14.16], ["Ru", 9.217, 5.24, 14.205], ["Ru", 5.473, 2.489, 14.434], ["Ru", 9.957, 10.211, 14.477], ["Ru", 6.216, 7.485, 14.695], ["Ru", 6.593, 4.872, 14.738], ["Ru", 2.853, 2.123, 14.968], ["Ru", 7.334, 9.844, 15.01], ["Ru", 3.596, 7.111, 15.229], ["Ru", 3.972, 4.497, 15.276], ["Ru", 9.966, 1.753, 15.505], ["Ru", 4.713, 9.485, 15.551], ["Ru", 10.711, 6.744, 15.766], ["Ru", 11.088, 4.13, 15.81], ["Ru", 7.347, 1.388, 16.045], ["Ru", 11.831, 9.114, 16.087]], "upper_crystal": {"fills_the_heights_above_A": 16.193, "vectors_A": [[-9.7382, 0.0, 0.0], [-4.1066, -10.3436, 0.0], [0.7426, 4.988, 0.2679]], "atoms_A": [["Ru", 8.089, 6.375, 16.305], ["Ru", 8.467, 3.759, 16.349]]}}, "run_times": ["relaxations of the guest in the boundary's holes, on the learned potential PET-MAD (238 atoms): 542 s on 32 vCPUs (AMD EPYC).", "r²SCAN relaxation of the boundary with its guest, in our DFT code (238 atoms): 22 s on one H200.", "r²SCAN single points of the grains' perfect crystals, in our DFT code, 2 runs (2 atoms): 10 to 12 s each on one H200.", "r²SCAN relaxation of the clean boundary, in our DFT code (236 atoms): 16 s on one H200.", "relaxations of the guest in the perfect crystal's holes, on the learned potential PET-MAD (145 atoms): 63 s on 16 vCPUs (Intel Xeon).", "r²SCAN relaxation of the guest in the perfect crystal, in our DFT code, 3 runs (144 to 145 atoms): 190 to 307 s each on 16 vCPUs (AMD EPYC).", "r²SCAN single point of the perfect supercell, in our DFT code (144 atoms): 56 s on 16 vCPUs (AMD EPYC).", "r²SCAN single point of the guest in the perfect crystal, in our DFT code (145 atoms): 96 s on one H200.", "r²SCAN single point of the perfect supercell, in our DFT code (144 atoms): 72 s on one H200.", "PBEsol relaxation of the bulk, in our DFT code (2 atoms): 8 s on 16 vCPUs (AMD EPYC).", "PBEsol single point of the guest in the perfect crystal, in our DFT code (145 atoms): 54 s on one H200.", "PBEsol single point of the perfect supercell, in our DFT code (144 atoms): 40 s on one H200.", "RPBE relaxation of the bulk, in our DFT code (2 atoms): 9 s on 16 vCPUs (AMD EPYC).", "RPBE single point of the guest in the perfect crystal, in our DFT code (145 atoms): 67 s on one H200.", "RPBE single point of the perfect supercell, in our DFT code (144 atoms): 44 s on one H200.", "r²SCAN single point of the bicrystal with its guests, in our DFT code (238 atoms): 97 s on one H200.", "PBEsol single point of the bicrystal with its guests, in our DFT code (238 atoms): 48 s on one H200.", "PBEsol single points of the grains' perfect crystals, in our DFT code (2 atoms): 13 s on one H200.", "RPBE single point of the bicrystal with its guests, in our DFT code (238 atoms): 56 s on one H200.", "RPBE single points of the grains' perfect crystals, in our DFT code (2 atoms): 9 s on one H200.", "r²SCAN single point of the bicrystal, in our DFT code (236 atoms): 90 s on one H200.", "PBEsol single point of the bicrystal, in our DFT code (236 atoms): 50 s on one H200.", "RPBE single point of the bicrystal, in our DFT code (236 atoms): 46 s on one H200.", "r²SCAN transmission in our DFT code, 2 runs (343 to 344 atoms): 297 to 315 s each on one H200.", "PBEsol transmission in our DFT code, 2 runs (343 to 344 atoms): 279 to 287 s each on one H200.", "LAK transmission in our DFT code, 2 runs (343 to 344 atoms): 324 to 348 s each on one H200.", "r²SCAN relaxation of the boundary with its guests taken out again, in our DFT code (236 atoms): 25 s on one H200."]}